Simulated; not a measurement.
{"material": "amorphous SiO₂/largely crystalline HfO₂ with an oxide layer of 75% Nb and 25% Ba", "family": "dipole layers between amorphous silica and largely crystalline hafnia", "design": {"dopant": "Nb", "codopant": "Ba", "share": 25}, "added_cations_1e14_per_cm2": {"Ba": 1.81, "Nb": 5.44}, "method": "Learned potentials made this structure. NEP89 quenched the two films, and PET-MAD relaxed them, and then, with every mass set to 25 u, melted the middle of the stack at 5000 K, held it at 3200 K for 4.5 ps, cooled it to 1400 K in 9 ps and then to 100 K, and relaxed it. r²SCAN at 500 eV (PAW, Γ point, dipole correction) then relaxed it for up to 12 steps, towards 0.12 eV/Å. Atoms tagged 0 stayed where the potentials put them, and those tagged 2 moved as one body. The undoped stacks' and crystalline oxides' values were calculated beforehand in the DFT code, with the same PAW files. A threshold shift is the vacuum step of a blank, which is the same stack with a layer of HfO₂, less this stack's.", "check_against_measurements": "This method missed its check: for six elements, differences between mean shifts were 0.32 V off, where 0.25 was allowed and predicting no change gives 0.44. That supports a large change's direction, and not its size. The other quantities are unchecked. No measured shift was compared for Ba. No measured shift was compared for Nb.", "limits": "There is no silicon channel, gate metal or fixed charge, and the layer was put at the interface by hand. The potentials have no explicit long-range electrostatics. PET-MAD's energies favour large dipoles more than r²SCAN's do, so it probably exaggerates differences between layers. The slab's free faces can set its gap. The melt's height is fixed by an assumed volume for each oxide, which the added thickness mostly repeats.", "note": "This is one small glass. Its step scatters from glass to glass by 0.6 to 1.2 V, depending on the layer, so only the mean of many is a prediction. A state's shares are as the DFT code divides it among the atoms, and another division would give other shares.", "zero_of_the_shifts": "The blank only adds HfO₂ to HfO₂, which should shift nothing, yet its vacuum step lies 0.26 ± 0.05 V from that of the stack with no layer, for an unknown cause. So the zero of these shifts is unsure by about that much, and those from the blank were mostly more negative than the measured ones.", "threshold_shift_of_all_cells_V": {"mean": -0.672, "standard_error": 0.066, "cells": 127, "mean_from_the_stack_with_no_layer": -0.406}, "r2SCAN": {"vacuum_step_hafnia_less_silica_eV": -0.542, "slab_gap_eV": 3.233, "highest_filled_state_shares": {"O": 0.95, "Si": 0.0, "Hf": 0.05, "Nb": 0.0, "Ba": 0.0}, "lowest_empty_state_shares": {"O": 0.32, "Si": 0.01, "Hf": 0.02, "Nb": 0.65, "Ba": 0.0}, "threshold_shift_V": -0.754, "largest_force_left_eV_per_angstrom": 0.095, "dopants": {"Ba": {"effective_coordination_number": 5.07, "oxygen_bond_angstrom": 2.736, "share_of_its_oxygens_on_Si": 0.7, "share_of_its_oxygens_on_Hf": 0.2}, "Nb": {"effective_coordination_number": 4.59, "oxygen_bond_angstrom": 1.91, "share_of_its_oxygens_on_Si": 0.33, "share_of_its_oxygens_on_Hf": 0.46}}, "Si_O_Si_bridges": 42, "oxygens_on_one_Si": 12, "O_O_bonds": 0}, "structure_from_the_learned_potentials": {"cell_angstrom": [10.5, 10.5, 30.0], "elements": "O O Si O O O O Si O O O Si O O O Si O Si Si O O O O O O O Si O Si Si O O O Si O O Si O Si O Si O O O O Si O O Si O Si O O O O Si O O Si O O Si Si O O Si Si O Si Si O O O O Hf O O O O O O O O O Hf Hf O Hf Hf O O Hf O Hf O O O Hf O Hf Hf O O O O O O Hf Hf O O O Hf Hf O O Hf O Hf O O Hf O O O Hf O O O O Hf Hf O Hf O O O Hf O O O O Hf Hf Nb O O Ba O O Ba Nb O Nb Nb O O O O O O O O O O O O Nb Nb", "tags": "1000100110000110010010110010011010101111100110011111001110000100111100112212111222122212111221121121212122212211121212112222122111122211211121211111111111111111111111111", "positions_angstrom": [[6.411, 9.198, 9.95], [10.329, 9.98, 5.561], [3.38, 1.358, 6.264], [6.757, 5.049, 8.458], [0.3, 9.122, 10.252], [6.169, 8.656, 5.76], [4.841, 9.188, 7.943], [3.632, 9.09, 11.957], [3.844, 5.14, 13.077], [3.032, 5.545, 5.335], [8.821, 7.913, 5.636], [7.364, 7.682, 6.304], [7.902, 3.769, 6.489], [0.3, 6.649, 11.443], [2.626, 2.398, 10.177], [0.332, 0.782, 6.379], [10.494, 8.426, 7.669], [3.985, 2.154, 9.28], [10.331, 9.633, 8.758], [9.469, 2.91, 8.485], [9.048, 1.575, 12.965], [4.723, 3.605, 9.085], [1.976, 3.904, 14.502], [4.968, 0.935, 9.76], [10.488, 4.592, 6.78], [1.016, 7.548, 5.37], [9.06, 3.2, 10.046], [3.54, 8.05, 5.998], [9.413, 3.357, 6.924], [7.889, 8.489, 13.262], [4.397, 10.377, 12.626], [0.295, 0.471, 7.982], [10.451, 2.353, 10.563], [10.304, 8.426, 6.039], [4.3, 7.646, 12.326], [1.853, 0.997, 5.943], [9.941, 7.989, 11.136], [8.618, 7.667, 10.243], [1.3, 3.308, 10.371], [4.798, 0.94, 15.05], [7.701, 0.977, 13.512], [9.912, 2.078, 6.057], [6.963, 6.157, 6.0], [3.645, 2.342, 13.066], [1.054, 4.472, 9.256], [3.625, 4.202, 6.102], [1.872, 6.428, 7.501], [10.158, 5.086, 13.518], [7.757, 8.638, 9.261], [3.773, 9.231, 10.336], [6.186, 4.163, 9.671], [9.434, 8.517, 12.602], [3.558, 1.579, 7.871], [3.666, 2.724, 5.412], [7.353, 9.976, 12.958], [4.989, 9.805, 9.452], [2.136, 9.002, 12.478], [4.324, 0.111, 5.797], [2.386, 6.914, 6.017], [5.187, 4.408, 6.469], [7.48, 7.823, 7.903], [10.447, 5.123, 11.952], [4.714, 9.126, 6.341], [2.556, 3.998, 7.325], [8.325, 3.416, 14.94], [4.797, 1.211, 13.453], [3.469, 3.778, 13.907], [1.304, 4.193, 11.728], [6.7, 4.818, 6.846], [1.29, 4.928, 7.737], [9.286, 4.57, 10.918], [8.721, 9.906, 8.945], [6.399, 5.736, 24.6], [1.148, 8.49, 22.84], [2.57, 3.189, 19.064], [1.14, 5.763, 22.648], [7.169, 5.802, 16.045], [5.793, 5.21, 10.846], [8.495, 7.55, 19.306], [4.652, 8.492, 22.828], [4.651, 0.517, 22.643], [6.399, 0.486, 24.596], [8.036, 10.122, 19.012], [2.896, 5.738, 24.594], [9.901, 9.61, 23.137], [8.147, 1.773, 24.233], [2.849, 4.568, 20.996], [8.147, 7.022, 24.23], [9.898, 3.305, 18.521], [3.253, 1.825, 20.241], [1.018, 4.536, 19.095], [4.648, 1.775, 24.226], [4.647, 3.241, 22.837], [4.706, 0.555, 20.443], [6.463, 4.514, 20.956], [9.898, 8.175, 24.665], [1.309, 9.604, 18.326], [8.22, 0.849, 20.655], [6.396, 8.178, 24.652], [4.683, 5.63, 20.527], [4.648, 7.027, 24.221], [9.344, 2.336, 20.234], [6.396, 2.927, 24.661], [4.603, 9.457, 19.055], [1.144, 3.238, 22.837], [9.896, 5.733, 24.6], [8.154, 8.487, 22.84], [9.928, 9.021, 19.174], [9.894, 4.357, 23.13], [9.895, 2.925, 24.658], [1.383, 9.543, 15.346], [9.862, 5.182, 20.973], [8.021, 5.843, 20.436], [2.895, 4.358, 23.13], [8.06, 4.512, 18.907], [2.902, 8.177, 24.651], [2.739, 8.731, 19.445], [9.902, 0.485, 24.609], [10.437, 3.583, 14.973], [6.208, 7.01, 20.451], [2.896, 2.926, 24.657], [2.901, 9.61, 23.126], [8.154, 0.511, 22.652], [4.65, 5.762, 22.644], [9.752, 9.874, 20.918], [1.147, 1.774, 24.229], [2.903, 0.486, 24.594], [5.227, 1.5, 18.27], [4.658, 4.205, 19.121], [6.416, 9.778, 20.982], [6.429, 3.231, 18.979], [6.398, 4.358, 23.131], [8.145, 3.234, 22.837], [1.145, 7.024, 24.229], [6.42, 1.836, 20.458], [8.194, 1.994, 17.846], [8.146, 5.761, 22.648], [1.234, 5.857, 20.564], [10.214, 4.228, 16.718], [3.02, 9.736, 21.035], [1.144, 0.515, 22.648], [7.793, 0.768, 15.175], [6.405, 9.61, 23.126], [6.515, 8.604, 19.183], [5.501, 6.133, 12.452], [0.963, 2.062, 18.294], [7.394, 3.097, 10.079], [2.153, 7.124, 14.162], [6.425, 4.966, 13.549], [0.794, 7.69, 19.898], [0.859, 0.625, 12.93], [1.219, 0.296, 16.615], [4.904, 7.407, 15.075], [6.742, 4.189, 15.279], [8.04, 0.329, 16.968], [3.008, 0.701, 16.874], [3.186, 3.265, 17.167], [7.827, 8.19, 14.843], [6.141, 3.273, 16.884], [6.97, 7.374, 12.507], [0.462, 1.644, 15.446], [4.664, 3.596, 15.031], [3.194, 6.834, 19.852], [6.734, 9.401, 17.054], [5.8, 7.226, 17.836], [6.302, 1.782, 13.154], [9.715, 10.05, 17.14], [6.356, 7.579, 16.081], [4.438, 2.044, 16.619]]}, "structure_after_r2SCAN": {"cell_angstrom": [10.5, 10.5, 30.0], "elements": "O O Si O O O O Si O O O Si O O O Si O Si Si O O O O O O O Si O Si Si O O O Si O O Si O Si O Si O O O O Si O O Si O Si O O O O Si O O Si O O Si Si O O Si Si O Si Si O O O O Hf O O O O O O O O O Hf Hf O Hf Hf O O Hf O Hf O O O Hf O Hf Hf O O O O O O Hf Hf O O O Hf Hf O O Hf O Hf O O Hf O O O Hf O O O O Hf Hf O Hf O O O Hf O O O O Hf Hf Nb O O Ba O O Ba Nb O Nb Nb O O O O O O O O O O O O Nb Nb", "tags": "1000100110000110010010110010011010101111100110011111001110000100111100112212111222122212111221121121212122212211121212112222122111122211211121211111111111111111111111111", "positions_angstrom": [[6.41, 9.194, 9.949], [10.329, 9.98, 5.561], [3.38, 1.358, 6.264], [6.757, 5.049, 8.458], [0.309, 9.117, 10.244], [6.169, 8.656, 5.76], [4.841, 9.188, 7.943], [3.642, 9.093, 11.954], [3.865, 5.168, 13.097], [3.032, 5.545, 5.335], [8.821, 7.913, 5.636], [7.364, 7.682, 6.304], [7.902, 3.769, 6.489], [0.296, 6.636, 11.428], [2.624, 2.39, 10.172], [0.332, 0.782, 6.379], [10.494, 8.426, 7.669], [3.987, 2.153, 9.281], [10.331, 9.633, 8.758], [9.469, 2.91, 8.485], [9.046, 1.604, 12.971], [4.723, 3.605, 9.085], [2.001, 3.922, 14.521], [4.976, 0.935, 9.75], [10.488, 4.592, 6.78], [1.016, 7.548, 5.37], [9.058, 3.194, 10.048], [3.54, 8.05, 5.998], [9.413, 3.357, 6.924], [7.928, 8.499, 13.275], [4.379, 10.398, 12.622], [0.295, 0.471, 7.982], [10.446, 2.343, 10.558], [10.304, 8.426, 6.039], [4.348, 7.671, 12.314], [1.853, 0.997, 5.943], [9.954, 7.985, 11.132], [8.625, 7.673, 10.245], [1.295, 3.298, 10.369], [4.751, 0.96, 15.05], [7.702, 0.986, 13.518], [9.912, 2.078, 6.057], [6.963, 6.157, 6.0], [3.662, 2.381, 13.059], [1.058, 4.464, 9.252], [3.625, 4.202, 6.102], [1.872, 6.428, 7.501], [10.163, 5.081, 13.521], [7.758, 8.639, 9.262], [3.764, 9.241, 10.332], [6.186, 4.167, 9.678], [9.466, 8.529, 12.598], [3.558, 1.579, 7.871], [3.666, 2.724, 5.412], [7.38, 9.979, 12.961], [4.99, 9.804, 9.453], [2.15, 8.976, 12.485], [4.324, 0.111, 5.797], [2.386, 6.914, 6.017], [5.187, 4.408, 6.469], [7.48, 7.823, 7.903], [10.45, 5.116, 11.955], [4.714, 9.126, 6.341], [2.556, 3.998, 7.325], [8.329, 3.408, 14.958], [4.786, 1.228, 13.453], [3.492, 3.801, 13.921], [1.302, 4.182, 11.726], [6.7, 4.818, 6.846], [1.29, 4.928, 7.737], [9.288, 4.56, 10.924], [8.722, 9.905, 8.939], [6.384, 5.767, 24.625], [1.133, 8.521, 22.864], [2.572, 3.21, 19.09], [1.125, 5.793, 22.673], [7.264, 5.816, 16.067], [5.808, 5.207, 10.865], [8.482, 7.566, 19.326], [4.637, 8.523, 22.852], [4.636, 0.548, 22.667], [6.384, 0.517, 24.62], [8.03, 10.146, 19.013], [2.881, 5.768, 24.618], [9.886, 9.641, 23.162], [8.132, 1.804, 24.257], [2.832, 4.578, 21.011], [8.132, 7.053, 24.254], [9.898, 3.324, 18.548], [3.264, 1.839, 20.251], [1.009, 4.556, 19.113], [4.633, 1.806, 24.251], [4.632, 3.272, 22.862], [4.698, 0.56, 20.47], [6.452, 4.537, 20.977], [9.883, 8.206, 24.689], [1.303, 9.62, 18.353], [8.199, 0.851, 20.678], [6.381, 8.208, 24.676], [4.665, 5.638, 20.554], [4.633, 7.058, 24.246], [9.308, 2.347, 20.243], [6.381, 2.958, 24.686], [4.589, 9.471, 19.071], [1.129, 3.269, 22.861], [9.88, 5.764, 24.625], [8.139, 8.518, 22.864], [9.917, 9.036, 19.196], [9.878, 4.388, 23.154], [9.88, 2.956, 24.682], [1.429, 9.563, 15.39], [9.848, 5.189, 20.989], [8.012, 5.858, 20.452], [2.88, 4.389, 23.154], [8.055, 4.536, 18.925], [2.887, 8.207, 24.675], [2.73, 8.741, 19.472], [9.887, 0.515, 24.633], [10.445, 3.58, 14.983], [6.179, 7.014, 20.417], [2.881, 2.957, 24.681], [2.886, 9.64, 23.15], [8.139, 0.542, 22.676], [4.634, 5.793, 22.669], [9.735, 9.886, 20.933], [1.132, 1.804, 24.253], [2.888, 0.516, 24.618], [5.268, 1.51, 18.261], [4.651, 4.213, 19.148], [6.412, 9.784, 20.989], [6.423, 3.252, 19.012], [6.383, 4.389, 23.156], [8.13, 3.264, 22.862], [1.13, 7.055, 24.253], [6.404, 1.848, 20.479], [8.211, 2.01, 17.835], [8.131, 5.792, 22.672], [1.22, 5.875, 20.589], [10.217, 4.223, 16.725], [3.01, 9.744, 21.055], [1.129, 0.546, 22.672], [7.787, 0.783, 15.178], [6.39, 9.641, 23.151], [6.504, 8.616, 19.18], [5.534, 6.143, 12.479], [0.961, 2.079, 18.32], [7.393, 3.094, 10.074], [2.228, 7.14, 14.226], [6.446, 4.974, 13.573], [0.779, 7.708, 19.92], [0.831, 0.575, 12.955], [1.232, 0.321, 16.657], [5.015, 7.339, 14.99], [6.768, 4.213, 15.316], [8.047, 0.343, 16.974], [3.015, 0.739, 16.932], [3.193, 3.3, 17.186], [7.915, 8.216, 14.861], [6.14, 3.326, 16.922], [7.019, 7.371, 12.532], [0.473, 1.652, 15.456], [4.685, 3.618, 15.048], [3.176, 6.843, 19.874], [6.758, 9.398, 17.049], [5.786, 7.248, 17.795], [6.298, 1.774, 13.151], [9.722, 10.063, 17.132], [6.417, 7.575, 16.066], [4.441, 2.078, 16.634]]}, "run_times": ["melt and quench of 2 cells with the learned potential PET-MAD, 64 runs (169 atoms): 2,236 to 5,344 s each on 4 vCPUs (AMD EPYC, Intel Xeon).", "r²SCAN relaxation, 127 runs (169 atoms): 127 to 1,087 s each on 16 vCPUs (AMD EPYC, Intel Xeon).", "HSE06 single point, 4 runs (169 atoms): 777 to 958 s each on 16 vCPUs (Intel Xeon)."]}